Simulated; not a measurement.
{"formula": "Na2Li(NH2)3", "space_group": "P4_2/m", "property": "effective masses", "method": {"name": "r²SCAN without spin–orbit coupling or phonons, as the bare bands' conductivity masses, averaged over each edge's carriers at 300 K", "program": "The DFT code and BoltzTraP2 26.3.1", "known_error": "We have no test on bands as narrow as its holes', whose masses depend strongly on the functional, and whose real carriers often hop as small polarons, while in our tests the electrons' masses of 12 semiconductors were 8% off HSE06's."}, "notes": ["A carrier's mass is the harmonic mean over directions.", "The distance to the next band is the least at one k-point, among the states within 0.1 eV of the edge.", "The remaining notes are on the crystal's structure and ground state.", "The gap in r²SCAN is typically 20 to 30% too narrow, by our tests."], "values": {"electron_mass_mₑ": 0.48, "electron_masses_by_direction_mₑ": {"in the ab plane": 0.47, "along c": 0.52}, "electron_density_of_states_mass_mₑ": 0.47, "effective_density_of_conduction_states_at_300_K_per_cm3": 8.2e+18, "conduction_bottom_at": "Γ", "distance_to_the_next_conduction_band_eV": 1.28, "hole_mass_mₑ": 8.9, "hole_masses_by_direction_mₑ": {"in the ab plane": 16, "along c": 4.7}, "hole_density_of_states_mass_mₑ": 9.9, "effective_density_of_valence_states_at_300_K_per_cm3": 7.8e+20, "valence_top_at": "M", "distance_to_the_next_valence_band_eV": 0.0}, "structure": {"cell": {"a": 6.2, "c": 10.866}, "sites": [["Na", "2a", 0, 0, 0], ["Na", "2f", 0.5, 0.5, 0.25], ["Na", "4i", 0, 0.5, 0.1425], ["Li", "4j", 0.3578, 0.3473, 0], ["N", "4j", 0.2742, 0.6607, 0], ["N", "8k", 0.2015, 0.7236, 0.3389], ["H", "8k", 0.0557, 0.6554, 0.3586], ["H", "8k", 0.1652, 0.1627, 0.2266], ["H", "8k", 0.2432, 0.3082, 0.4263]], "relaxed_in": "r²SCAN", "starting_structure": "a calculated one from the Materials Project"}, "ground_state": {"method": "r²SCAN", "program": "dft", "energy_above_hull_meV_per_atom": 0, "magnetic_order": "none"}, "run_times": {"this_property": ["r²SCAN single point with band energies, 6 runs (48 atoms, 36 k-points): from 6 s (bands at 3 k-points) to 30 s (bands at 320 k-points) on 16 vCPUs (AMD EPYC), summing to 1.8 min.", "r²SCAN single point with band energies (48 atoms, 36 k-points, bands at 1 k-point): 8 s on 4 vCPUs (AMD EPYC).", "BoltzTraP2, band interpolation and Boltzmann transport (48 atoms, 8 bands, 355 irreducible k-points): 11 s on 4 vCPUs (AMD EPYC).", "Together these used 30 vCPU-minutes."]}}